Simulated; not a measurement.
{"formula": "MnAlCl5", "space_group": "C2/c", "property": "refractive index and optical absorption", "method": {"name": "r²SCAN+U+rVV10 by independent particles, moved to HSE06's gap, without excitons, local fields, phonons or spin–orbit coupling", "program": "dft", "known_error": "We have no test on magnets, and in our tests on 54 other crystals with direct gaps over 1.2 eV, it missed the refractive index measured below the gap by 3% on average."}, "notes": ["In a magnet one shift for all transitions is crude, and those within an ion's own shell, which colour many such crystals, are missing.", "The onsets share the error of HSE06's gap. We have no test on such salts of divalent manganese, and in our tests on ten ionic halides without moments, to which it gave 4 to 6 eV, HSE06 was 1.1 to 2.6 eV narrower than the measured band gap.", "The remaining notes are on the crystal's structure and ground state.", "In our tests on five chlorides and bromides, the gap in r²SCAN with a U was up to 1.5 eV too narrow.", "r²SCAN+U+rVV10 can choose the wrong magnetic order, or give one to a crystal that really has none."], "values": {"refractive_index_at_long_wavelengths": 1.71, "electronic_permittivity": 2.93, "refractive_index_at_589_nm": 1.74, "refractive_index_at_589_nm_by_polarisation": {"nearly perpendicular to the bc plane": 1.72, "along b": 1.73, "at 9° from c": 1.76}, "birefringence_at_long_wavelengths": 0.037, "birefringence_at_589_nm": 0.041, "abbe_number": 41, "onset_of_direct_absorption_at_1_per_μm_eV": 5.41, "onset_above_band_gap_eV": 0.2, "onset_of_direct_absorption_at_10_per_μm_eV": 5.54, "direct_absorption_at_589_nm_per_μm": 0, "efficiency_of_an_ideal_solar_cell_0.5_μm_thick_by_direct_absorption_percent": 0.0}, "measured": ["Measured on MnAlCl5 (phase not stated): refractive index 1.785 (single crystal, at 589 nm, greatest principal value).", "Measured on MnAlCl5 (phase not stated): refractive index 1.73 (single crystal, at 589 nm, least principal value)."], "structure": {"cell": {"a": 9.653, "b": 9.188, "c": 9.296, "beta": 118.54}, "sites": [["Mn", "4a", 0, 0, 0], ["Al", "4e", 0, 0.4045, 0.25], ["Cl", "4e", 0, 0.924, 0.25], ["Cl", "8f", 0.0256, 0.2786, 0.4557], ["Cl", "8f", 0.1986, 0.4503, 0.8388]], "relaxed_in": "r²SCAN+U+rVV10 (U = 1.7 eV on Mn)", "starting_structure": "a calculated one from the Alexandria database"}, "ground_state": {"method": "r²SCAN+U+rVV10", "program": "dft", "energy_above_hull_meV_per_atom": 60, "magnetic_order": "antiferromagnetic"}, "notes_on_the_results": {"notes": ["Every transition is moved up by 0.80 eV, which makes the least direct gap 5.34 eV, as in HSE06. The band gap in HSE06 is 5.21 eV, and without phonons nothing is absorbed between the two.", "The transition across r²SCAN+U+rVV10's least direct gap, at Γ, is forbidden or nearly so: its Kane energy 2|p|²/m is under 0.01 eV. The first transition at that point whose mean Kane energy is 1 eV or more lies 1.10 eV higher.", "The polarisations' onsets lie close together: their spread, from where one reaches 1 per μm to where all do, is 0.04 eV.", "Up to 12 eV, the mean ε₂, smoothed by 0.1 eV, has a peak of 0.55 at 5.6 eV."]}, "run_times": {"this_property": ["HSE06 single point with band energies (14 atoms, 18 k-points, bands at 5 k-points, spin-polarised): 38 s on 16 vCPUs (Intel Xeon).", "r²SCAN+U+rVV10 single point with independent-particle optics (14 atoms, 128 k-points, 64-point k-mesh for the optics, 129 bands, k·p interpolation between the k-points, spin-polarised): 50 s on 16 vCPUs (AMD EPYC).", "r²SCAN+U+rVV10 single point with independent-particle optics (14 atoms, 128 k-points, 1 k-point for the optics, 47 empty bands, spin-polarised): 1.9 min on 16 vCPUs (Intel Xeon).", "Together these used 55 vCPU-minutes."]}}